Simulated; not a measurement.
{"series": "GaN with 4 X on cation sites, in a cell of 48 formula units, stress-free", "what_changes": "the element X", "about": "These values are gathered from the members' own records, and the series may have further members that aren't given here. A pair of members is compared in the methods that have both. The methods disagree on it if two put it in opposite orders, each by more than any stated margin, and it's otherwise too close to tell if one is within that margin. Signs are counted likewise. A percentage is null where the mean size is within the margin. Agreement between methods doesn't show that they're right.", "quantities": [{"quantity": "the rock salt phase's energy over the wurtzite phase's, in meV per formula unit", "methods_and_checks": ["DFT, from structures that the learned potential PET-MAD proposed. Each semilocal functional has its own relaxations, and any other method is a single point on those of r²SCAN+rVV10. Rock salt's cations are always quasi-random. The nearest checks against measurements follow, for r²SCAN+rVV10. The dopant's share past which rock salt is lower than wurtzite, against where it first appears in films: 33% off on 4 values (mark 25%). This missed our marks. It's 49% against 35 to 40% in AlScN, 37% against 58% in ZnMgO, and 19% against 30% in AlCrN."], "members": [{"member": "Sc", "r²SCAN+rVV10": 735.9, "r²SCAN": 792.0, "PBEsol": 705.9, "LDA": 717.2, "HSE06": 801.4}, {"member": "B", "note": "No value, as the rock salt phase distorted past our own limit of 0.40 Å rms."}, {"member": "Y", "r²SCAN+rVV10": 745.7, "r²SCAN": 800.3, "PBEsol": 707.4, "LDA": 721.6, "HSE06": 811.0}, {"member": "Gd", "note": "Its own record lists a doubt. In r²SCAN, the rock salt phase distorted past our own limit of 0.40 Å rms.", "r²SCAN+rVV10": 765.9, "PBEsol": 723.7, "LDA": 739.1, "HSE06": 831.6}, {"member": "La", "note": "No value, as the rock salt phase distorted past our own limit of 0.40 Å rms."}, {"member": "Lu", "r²SCAN+rVV10": 747.1, "r²SCAN": 803.2, "PBEsol": 714.3, "LDA": 728.3, "HSE06": 813.2}, {"member": "In", "r²SCAN+rVV10": 857.2, "r²SCAN": 913.2, "PBEsol": 831.4, "LDA": 851.1, "HSE06": 927.3}, {"member": "Er", "r²SCAN+rVV10": 750.0, "r²SCAN": 805.6, "PBEsol": 713.4, "LDA": 727.5, "HSE06": 817.1}, {"member": "Nd", "note": "No value, as the rock salt phase distorted past our own limit of 0.40 Å rms."}, {"member": "Dy", "r²SCAN+rVV10": 756.7, "r²SCAN": 811.6, "PBEsol": 717.4, "LDA": 732.4, "HSE06": 823.5}, {"member": "Yb", "r²SCAN+rVV10": 744.8, "r²SCAN": 800.8, "PBEsol": 711.5, "LDA": 725.1, "HSE06": 812.6}, {"member": "Sb", "note": "Its own record lists a doubt. In r²SCAN+rVV10 the rock salt phase has almost no gap, for which the run's four k-points are few.", "r²SCAN+rVV10": 811.4, "r²SCAN": 862.4, "PBEsol": 752.0, "LDA": 772.3, "HSE06": 877.6}, {"member": "Cr", "note": "Its own record lists a doubt. In the rock salt phase the DFT code warned of lower_energy_magnetic_state.", "r²SCAN+rVV10": 679.1, "r²SCAN": 735.9, "PBEsol": 670.6, "LDA": 685.6, "HSE06": 739.0}, {"member": "Fe", "note": "Its own record lists a doubt. The search for electronic states lowered the rock salt phase by 0.03 eV a cell in PBEsol and 0.21 eV a cell in LDA. The lower energy is used, but the atoms weren't relaxed again in that state. In the rock salt phase the DFT code warned of unconfirmed_state. The cell's net moment differs between the rock salt phase and the wurtzite phase, at 12 against 20 μB in PBEsol and 5 against 20 μB in LDA, so the energy between them includes a change of spins.", "r²SCAN+rVV10": 823.8, "r²SCAN": 879.1, "PBEsol": 775.8, "LDA": 751.5, "HSE06": 886.4}], "agreement": {"margin": 2.0, "all methods": {"on_each_member's_sign": {"agree": 11, "disagree": 0}, "on_each_pair's_order": {"agree": 48, "disagree": 1, "too_close_to_tell": 6}}, "PBEsol against r²SCAN+rVV10": {"on_each_member's_sign": {"agree": 11, "disagree": 0}, "on_each_pair's_order": {"agree": 50, "disagree": 0, "too_close_to_tell": 5}, "mean_difference": -35.8, "mean_absolute_difference_as_percent_of_the_mean_size": 4.7, "mean_absolute_difference_in_changes_between_members_as_percent_of_their_mean_size": 26.7}, "LDA against r²SCAN+rVV10": {"on_each_member's_sign": {"agree": 11, "disagree": 0}, "on_each_pair's_order": {"agree": 51, "disagree": 1, "too_close_to_tell": 3}, "mean_difference": -24.2, "mean_absolute_difference_as_percent_of_the_mean_size": 3.3, "mean_absolute_difference_in_changes_between_members_as_percent_of_their_mean_size": 37.9}, "HSE06 against r²SCAN+rVV10": {"on_each_member's_sign": {"agree": 11, "disagree": 0}, "on_each_pair's_order": {"agree": 52, "disagree": 0, "too_close_to_tell": 3}, "mean_difference": 65.7, "mean_absolute_difference_as_percent_of_the_mean_size": 8.6, "mean_absolute_difference_in_changes_between_members_as_percent_of_their_mean_size": 5.4}, "r²SCAN against r²SCAN+rVV10": {"on_each_member's_sign": {"agree": 10, "disagree": 0}, "on_each_pair's_order": {"agree": 43, "disagree": 0, "too_close_to_tell": 2}, "mean_difference": 55.2, "mean_absolute_difference_as_percent_of_the_mean_size": 7.2, "mean_absolute_difference_in_changes_between_members_as_percent_of_their_mean_size": 2.8}}}, {"quantity": "the wurtzite phase's gap, in eV", "methods_and_checks": ["DFT, from structures that the learned potential PET-MAD proposed. Each semilocal functional has its own relaxations, and any other method is a single point on those of r²SCAN+rVV10. The gap counts a defect's level. The nearest checks against measurements follow. The HSE06 gap, against AlScN, AlBN, AlYN and ZnMgO films: 12% off on 13 values (mark 10%); the changes are 39% off; 7 of 8 go the right way. This missed our marks."], "members": [{"member": "Sc", "r²SCAN+rVV10": 2.56, "r²SCAN": 2.56, "PBEsol": 2.1, "LDA": 2.34, "HSE06": 3.43}, {"member": "B", "r²SCAN+rVV10": 2.58, "r²SCAN": 2.58, "PBEsol": 2.1, "LDA": 2.34, "HSE06": 3.49}, {"member": "Y", "r²SCAN+rVV10": 2.35, "r²SCAN": 2.34, "PBEsol": 1.9, "LDA": 2.13, "HSE06": 3.21}, {"member": "Gd", "r²SCAN+rVV10": 2.29, "r²SCAN": 2.29, "PBEsol": 1.83, "LDA": 2.04, "HSE06": 3.18}, {"member": "La", "r²SCAN+rVV10": 1.88, "r²SCAN": 1.88, "PBEsol": 1.43, "LDA": 1.61, "HSE06": 2.8}, {"member": "Lu", "r²SCAN+rVV10": 2.41, "r²SCAN": 2.4, "PBEsol": 1.95, "LDA": 2.19, "HSE06": 3.27}, {"member": "In", "r²SCAN+rVV10": 2.05, "r²SCAN": 2.05, "PBEsol": 1.6, "LDA": 1.82, "HSE06": 2.93}, {"member": "Er", "r²SCAN+rVV10": 2.37, "r²SCAN": 2.36, "PBEsol": 1.91, "LDA": 2.14, "HSE06": 3.23}, {"member": "Nd", "r²SCAN+rVV10": 2.1, "r²SCAN": 2.09, "PBEsol": 1.64, "LDA": 1.84, "HSE06": 3.0}, {"member": "Dy", "r²SCAN+rVV10": 2.35, "r²SCAN": 2.34, "PBEsol": 1.89, "LDA": 2.12, "HSE06": 3.21}, {"member": "Yb", "r²SCAN+rVV10": 2.39, "r²SCAN": 2.38, "PBEsol": 1.93, "LDA": 2.16, "HSE06": 3.25}, {"member": "Sb", "r²SCAN+rVV10": 0.85, "r²SCAN": 0.86, "PBEsol": 0.56, "LDA": 0.69, "HSE06": 1.5}, {"member": "Cr", "r²SCAN+rVV10": 0.59, "r²SCAN": 0.59, "PBEsol": 0.0, "LDA": 0.0, "HSE06": 1.95}, {"member": "Fe", "r²SCAN+rVV10": 1.42, "r²SCAN": 1.42, "PBEsol": 0.51, "LDA": 0.27, "HSE06": 2.85}], "agreement": {"margin": 0.03, "all methods": {"on_each_member's_sign": {"agree": 13, "disagree": 0, "too_close_to_tell": 1}, "on_each_pair's_order": {"agree": 78, "disagree": 3, "too_close_to_tell": 10}}, "r²SCAN against r²SCAN+rVV10": {"on_each_member's_sign": {"agree": 14, "disagree": 0}, "on_each_pair's_order": {"agree": 85, "disagree": 0, "too_close_to_tell": 6}, "mean_difference": -0.00357, "mean_absolute_difference_as_percent_of_the_mean_size": 0.2, "mean_absolute_difference_in_changes_between_members_as_percent_of_their_mean_size": 1.0}, "PBEsol against r²SCAN+rVV10": {"on_each_member's_sign": {"agree": 13, "disagree": 0, "too_close_to_tell": 1}, "on_each_pair's_order": {"agree": 83, "disagree": 1, "too_close_to_tell": 7}, "mean_difference": -0.489, "mean_absolute_difference_as_percent_of_the_mean_size": 24.3, "mean_absolute_difference_in_changes_between_members_as_percent_of_their_mean_size": 16.7}, "LDA against r²SCAN+rVV10": {"on_each_member's_sign": {"agree": 13, "disagree": 0, "too_close_to_tell": 1}, "on_each_pair's_order": {"agree": 82, "disagree": 1, "too_close_to_tell": 8}, "mean_difference": -0.321, "mean_absolute_difference_as_percent_of_the_mean_size": 16.0, "mean_absolute_difference_in_changes_between_members_as_percent_of_their_mean_size": 29.9}, "HSE06 against r²SCAN+rVV10": {"on_each_member's_sign": {"agree": 14, "disagree": 0}, "on_each_pair's_order": {"agree": 81, "disagree": 2, "too_close_to_tell": 8}, "mean_difference": 0.936, "mean_absolute_difference_as_percent_of_the_mean_size": 46.5, "mean_absolute_difference_in_changes_between_members_as_percent_of_their_mean_size": 28.3}}}, {"quantity": "the barrier to uniform reversal by the layered hexagonal structure, in meV per formula unit", "methods_and_checks": ["DFT, from structures that the learned potential PET-MAD proposed. Each semilocal functional has its own relaxations, and any other method is a single point on those of r²SCAN+rVV10. A barrier is its top over the starting state, so it leaves out the larger climb from any lower structure on the way. Barriers have no measured values. The nearest checks against measurements follow, for r²SCAN+rVV10. The steepest slope of a uniform reversal's energy against its polarisation, in stress-free cells, against alloy films' coercive fields: 4.0 times as large on 9 values (mark 50%). This missed our marks. In clamped AlScN it's 6 times. Films switch by nuclei and moving walls. That slope's relative changes, against those of coercive fields: the changes are 39% off; 12 of 14 go the right way. This met our marks."], "members": [{"member": "Sc", "r²SCAN+rVV10": 410.6, "r²SCAN": 418.1, "PBEsol": 389.2, "LDA": 402.7, "HSE06": 413.8}, {"member": "B", "r²SCAN+rVV10": 437.5, "r²SCAN": 433.1, "PBEsol": 423.4, "LDA": 445.3, "HSE06": 432.1}, {"member": "Y", "r²SCAN+rVV10": 415.9, "r²SCAN": 422.2, "PBEsol": 391.7, "LDA": 406.8, "HSE06": 417.6}, {"member": "Gd", "r²SCAN+rVV10": 423.0, "r²SCAN": 428.7, "PBEsol": 397.6, "LDA": 413.2, "HSE06": 424.7}, {"member": "La", "r²SCAN+rVV10": 435.3, "r²SCAN": 438.1, "PBEsol": 406.9, "LDA": 424.6, "HSE06": 434.7}, {"member": "Lu", "r²SCAN+rVV10": 415.9, "r²SCAN": 422.9, "PBEsol": 393.9, "LDA": 408.4, "HSE06": 418.7}, {"member": "In", "r²SCAN+rVV10": 472.6, "r²SCAN": 477.8, "PBEsol": 452.6, "LDA": 471.0, "HSE06": 474.3}, {"member": "Er", "r²SCAN+rVV10": 417.1, "r²SCAN": 423.7, "PBEsol": 393.6, "LDA": 408.4, "HSE06": 419.8}, {"member": "Nd", "r²SCAN+rVV10": 431.6, "r²SCAN": 435.9, "PBEsol": 403.7, "LDA": 420.7, "HSE06": 431.3}, {"member": "Dy", "r²SCAN+rVV10": 419.6, "r²SCAN": 425.8, "PBEsol": 395.0, "LDA": 410.2, "HSE06": 421.8}, {"member": "Yb", "r²SCAN+rVV10": 415.5, "r²SCAN": 422.3, "PBEsol": 393.2, "LDA": 407.7, "HSE06": 418.5}, {"member": "Sb", "note": "No value, for a reason that its own record gives."}, {"member": "Cr", "r²SCAN+rVV10": 404.6, "r²SCAN": 411.9, "PBEsol": 395.2, "LDA": 411.0, "HSE06": 403.5}, {"member": "Fe", "note": "Its own record lists a doubt. In images of the route by the layered hexagonal structure, the DFT code warned of lower_energy_magnetic_state.", "r²SCAN+rVV10": 449.5, "r²SCAN": 455.6, "PBEsol": 423.8, "LDA": 439.5, "HSE06": 453.3}], "agreement": {"margin": 2.0, "all methods": {"on_each_member's_sign": {"agree": 13, "disagree": 0}, "on_each_pair's_order": {"agree": 60, "disagree": 8, "too_close_to_tell": 10}}, "r²SCAN against r²SCAN+rVV10": {"on_each_member's_sign": {"agree": 13, "disagree": 0}, "on_each_pair's_order": {"agree": 70, "disagree": 2, "too_close_to_tell": 6}, "mean_difference": 5.18, "mean_absolute_difference_as_percent_of_the_mean_size": 1.4, "mean_absolute_difference_in_changes_between_members_as_percent_of_their_mean_size": 14.2}, "PBEsol against r²SCAN+rVV10": {"on_each_member's_sign": {"agree": 13, "disagree": 0}, "on_each_pair's_order": {"agree": 62, "disagree": 2, "too_close_to_tell": 14}, "mean_difference": -22.2, "mean_absolute_difference_as_percent_of_the_mean_size": 5.2, "mean_absolute_difference_in_changes_between_members_as_percent_of_their_mean_size": 28.6}, "LDA against r²SCAN+rVV10": {"on_each_member's_sign": {"agree": 13, "disagree": 0}, "on_each_pair's_order": {"agree": 63, "disagree": 6, "too_close_to_tell": 9}, "mean_difference": -6.09, "mean_absolute_difference_as_percent_of_the_mean_size": 1.9, "mean_absolute_difference_in_changes_between_members_as_percent_of_their_mean_size": 30.9}, "HSE06 against r²SCAN+rVV10": {"on_each_member's_sign": {"agree": 13, "disagree": 0}, "on_each_pair's_order": {"agree": 69, "disagree": 1, "too_close_to_tell": 8}, "mean_difference": 1.18, "mean_absolute_difference_as_percent_of_the_mean_size": 0.5, "mean_absolute_difference_in_changes_between_members_as_percent_of_their_mean_size": 13.1}}}, {"quantity": "the barrier on the lowest free path found, in meV per formula unit", "methods_and_checks": ["DFT, from structures that the learned potential PET-MAD proposed. Each semilocal functional has its own relaxations, and any other method is a single point on those of r²SCAN+rVV10. A barrier is its top over the starting state, so it leaves out the larger climb from any lower structure on the way. On a free path the rows of atoms needn't reverse in step, so its barrier depends on the cell's size. The main method is r²SCAN+rVV10. The other methods have only the saddle that is highest in the main one. Barriers have no measured values. The nearest checks against measurements follow, for r²SCAN+rVV10. The steepest slope of a uniform reversal's energy against its polarisation, in stress-free cells, against alloy films' coercive fields: 4.0 times as large on 9 values (mark 50%). This missed our marks. In clamped AlScN it's 6 times. Films switch by nuclei and moving walls. That slope's relative changes, against those of coercive fields: the changes are 39% off; 12 of 14 go the right way. This met our marks."], "members": [{"member": "Sc", "r²SCAN+rVV10": 109.0, "r²SCAN": 103.1, "PBEsol": 102.0, "LDA": 108.9, "HSE06": 99.6}, {"member": "B", "r²SCAN+rVV10": 116.5, "r²SCAN": 109.4, "PBEsol": 109.7, "LDA": 118.1, "HSE06": 105.3}, {"member": "Y", "r²SCAN+rVV10": 101.7, "r²SCAN": 95.5, "PBEsol": 95.6, "LDA": 102.6, "HSE06": 92.5}, {"member": "Gd", "r²SCAN+rVV10": 100.0, "r²SCAN": 93.6, "PBEsol": 93.9, "LDA": 100.9, "HSE06": 90.2}, {"member": "La", "r²SCAN+rVV10": 88.3, "r²SCAN": 82.0, "PBEsol": 82.8, "LDA": 89.0, "HSE06": 79.6}, {"member": "Lu", "r²SCAN+rVV10": 105.4, "r²SCAN": 99.3, "PBEsol": 98.5, "LDA": 105.7, "HSE06": 95.0}, {"member": "In", "r²SCAN+rVV10": 119.3, "r²SCAN": 113.1, "PBEsol": 111.8, "LDA": 119.6, "HSE06": 109.8}, {"member": "Er", "r²SCAN+rVV10": 104.1, "r²SCAN": 97.8, "PBEsol": 97.6, "LDA": 105.0, "HSE06": 94.0}, {"member": "Nd", "r²SCAN+rVV10": 94.4, "r²SCAN": 88.0, "PBEsol": 88.6, "LDA": 95.3, "HSE06": 85.0}, {"member": "Dy", "r²SCAN+rVV10": 102.2, "r²SCAN": 95.9, "PBEsol": 95.9, "LDA": 103.1, "HSE06": 92.2}, {"member": "Yb", "r²SCAN+rVV10": 104.2, "r²SCAN": 98.1, "PBEsol": 97.4, "HSE06": 94.1}, {"member": "Sb", "note": "Its own record lists a doubt. r²SCAN+rVV10 found no saddle near the free path's top, which was only relaxed across PET-MAD's path, and wasn't relaxed in other functionals. The free path's top lies at 3.58 eV a cell in PET-MAD and 4.99 in r²SCAN+rVV10, where an atom has moved 0.70 Å from the path. So the search is a poor guide here, and it wasn't tested that this saddle still joins the two states.", "HSE06": 96.7}, {"member": "Cr", "r²SCAN+rVV10": 111.4, "r²SCAN": 105.4, "PBEsol": 104.5, "LDA": 113.0, "HSE06": 98.1}, {"member": "Fe", "r²SCAN+rVV10": 120.1, "r²SCAN": 114.1, "PBEsol": 112.5, "LDA": 120.0, "HSE06": 110.9}]}, {"quantity": "the polarisation that reverses by the layered hexagonal structure, in μC/cm²", "methods_and_checks": ["DFT, from structures that the learned potential PET-MAD proposed. Each semilocal functional has its own relaxations, and any other method is a single point on those of r²SCAN+rVV10. The nearest checks against measurements follow, for r²SCAN+rVV10. The polarisation, against the remanent one of AlScN, AlBN, AlYN, AlGdN, GaScN and ZnMgO films: 7% off on 15 values (mark 10%); the changes are 37% off; 6 of 6 go the right way. This met our marks."], "members": [{"member": "Sc", "r²SCAN+rVV10": 130.4, "r²SCAN": 129.8, "PBEsol": 130.1, "LDA": 132.8}, {"member": "B", "r²SCAN+rVV10": 138.3, "r²SCAN": 137.6, "PBEsol": 137.9, "LDA": 140.8}, {"member": "Y", "r²SCAN+rVV10": 127.2, "r²SCAN": 126.6, "PBEsol": 127.0, "LDA": 129.5}, {"member": "Gd", "r²SCAN+rVV10": 127.2, "r²SCAN": 126.6, "PBEsol": 126.9, "LDA": 129.5}, {"member": "La", "r²SCAN+rVV10": 126.5, "r²SCAN": 125.8, "PBEsol": 126.0, "LDA": 128.6}, {"member": "Lu", "r²SCAN+rVV10": 128.7, "r²SCAN": 128.2, "PBEsol": 128.5, "LDA": 131.2}, {"member": "In", "r²SCAN+rVV10": 131.4, "r²SCAN": 130.7, "PBEsol": 131.1, "LDA": 133.8}, {"member": "Er", "r²SCAN+rVV10": 127.8, "r²SCAN": 127.3, "PBEsol": 127.6, "LDA": 130.2}, {"member": "Nd", "r²SCAN+rVV10": 126.8, "r²SCAN": 126.1, "PBEsol": 126.3, "LDA": 128.9}, {"member": "Dy", "r²SCAN+rVV10": 127.5, "r²SCAN": 126.9, "PBEsol": 127.3, "LDA": 129.9}, {"member": "Yb", "r²SCAN+rVV10": 128.3, "r²SCAN": 127.7, "PBEsol": 128.0, "LDA": 130.7}, {"member": "Sb", "r²SCAN+rVV10": 131.2, "r²SCAN": 130.6, "PBEsol": 130.7, "LDA": 133.4}, {"member": "Cr", "note": "No value, for a reason that its own record gives."}, {"member": "Fe", "note": "No value, for a reason that its own record gives."}], "agreement": {"margin": 0.3, "all methods": {"on_each_member's_sign": {"agree": 12, "disagree": 0}, "on_each_pair's_order": {"agree": 60, "disagree": 0, "too_close_to_tell": 6}}, "r²SCAN against r²SCAN+rVV10": {"on_each_member's_sign": {"agree": 12, "disagree": 0}, "on_each_pair's_order": {"agree": 60, "disagree": 0, "too_close_to_tell": 6}, "mean_difference": -0.617, "mean_absolute_difference_as_percent_of_the_mean_size": 0.5, "mean_absolute_difference_in_changes_between_members_as_percent_of_their_mean_size": 2.4}, "PBEsol against r²SCAN+rVV10": {"on_each_member's_sign": {"agree": 12, "disagree": 0}, "on_each_pair's_order": {"agree": 60, "disagree": 0, "too_close_to_tell": 6}, "mean_difference": -0.325, "mean_absolute_difference_as_percent_of_the_mean_size": 0.3, "mean_absolute_difference_in_changes_between_members_as_percent_of_their_mean_size": 4.1}, "LDA against r²SCAN+rVV10": {"on_each_member's_sign": {"agree": 12, "disagree": 0}, "on_each_pair's_order": {"agree": 60, "disagree": 0, "too_close_to_tell": 6}, "mean_difference": 2.33, "mean_absolute_difference_as_percent_of_the_mean_size": 1.8, "mean_absolute_difference_in_changes_between_members_as_percent_of_their_mean_size": 4.7}}}]}